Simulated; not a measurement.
{"formula": "NbBr5", "space_group": "P-1", "property": "relaxed structure and ground state", "method": {"name": "rev-vdW-DF2", "program": "VASP 6.6.1", "in_general": "The crystal is relaxed with density functional theory in VASP, a plane-wave PAW code, using rev-vdW-DF2, a nonlocal van der Waals functional, with spin. DFT starts from a learned potential's guess (PET-MAD or PET-OMat) where that lies near the starting structure, and from the starting structure too where the guess goes far. A few collinear magnetic orders are tried wherever a moment survives, and the relaxation keeps the starting symmetry unless such an order lowers it. All this is at 0 K, for perfectly ordered crystals, without zero-point energy, spin–orbit coupling or a Hubbard U. VASP gives the energies, forces and stresses, and our own optimiser moves the atoms and the cell, with the stress corrected for the finite cutoff."}, "structure": {"cell": {"a": 6.493, "b": 7.071, "c": 9.621, "alpha": 108.92, "beta": 90.86, "gamma": 116.2}, "sites": [["Nb", "2i", 0.1071, 0.2222, 0.2235], ["Br", "2i", 0.0769, 0.8142, 0.5613], ["Br", "2i", 0.1245, 0.6155, 0.8521], ["Br", "2i", 0.2483, 0.188, 0.9545], ["Br", "2i", 0.311, 0.004, 0.2477], ["Br", "2i", 0.4575, 0.587, 0.3346]], "relaxed_in": "rev-vdW-DF2", "starting_structure": "a measured one from the Crystallography Open Database", "before_relaxation": {"space_group": "P-1", "cell": {"a": 6.461, "b": 7.031, "c": 9.584, "alpha": 108.84, "beta": 90.89, "gamma": 116.16}, "sites": [["Nb", "2i", 0.1066, 0.2225, 0.2237], ["Br", "2i", 0.0778, 0.815, 0.5637], ["Br", "2i", 0.1233, 0.6183, 0.8526], ["Br", "2i", 0.2479, 0.1873, 0.9552], ["Br", "2i", 0.3074, 0.0057, 0.2482], ["Br", "2i", 0.4542, 0.5844, 0.3336]]}}, "values": {"volume_Å3_per_atom": 30.7, "density_g_per_cm3": 4.44, "formation_energy_eV_per_atom": -0.877, "band_gap_eV": 1.46, "least_direct_gap_eV": 1.55, "magnetic_order": "none"}, "measured": ["Measured at 215 K: a = 6.461 Å, b = 7.031 Å, c = 9.584 Å, α = 108.84°, β = 90.89° and γ = 116.16° (Tragl and Meyer, Zeitschrift für Kristallographie - New Crystal Structures 222, 161, 2007; COD 8102968). The relaxed volume is 1.4% larger. In the measured cell, the relaxed fractional coordinates put every atom within 0.03 Å of its measured place."], "notes_on_the_results": {"notes": ["Relaxed NbBr₅: space group P-1, 12 atoms in the primitive cell, 30.70 Å³ per atom, 4.44 g/cm³", "Neighbours: Nb has 6 Br at 2.43 to 2.73 Å [NbBr₆ octahedron, uneven bonds, angles 80 to 102°]. Br1 has 1 Nb at 2.43 Å. Br2 has 1 Nb at 2.48 Å. Br3 has 2 Nb at 2.72 and 2.73 Å (100° apart). Br4 has 1 Nb at 2.49 Å. Br5 has 1 Nb at 2.44 Å.", "The strongest bonds, judged by their lengths, form separate Nb₂Br₁₀ groups, and the shortest contact between those is Br–Br at 3.69 Å.", "Formation energy: −0.877 eV per atom, from bcc Nb (space group Im-3m) and solid Br₂ (space group Cmce).", "Magnetism: no moments survive from a start with parallel spins.", "Band gap (rev-vdW-DF2): 1.46 eV, indirect, from a point near k = (0.14, −0.13, 0.04) to a point near k = (0.28, 0.19, −0.34). The least direct gap is 1.55 eV, at a point near k = (−0.19, 0.13, 0.01). Here k is in the reciprocal axes of the conventional cell."]}, "run_times": {"this_calculation": ["VASP, rev-vdW-DF2 single point (12 atoms, 18 k-points, spin-polarised, light settings): 2.7 min on 16 vCPUs (AMD EPYC).", "The learned potential PET-OMat, finite-difference Hessian to precondition DFT's relaxation, 2 runs (12 atoms): 9 to 13 s each on 4 vCPUs (Intel Xeon).", "VASP, rev-vdW-DF2 relaxation, 2 runs (12 atoms): 6.0 min (18 k-points, 5 steps) and 9.6 min (75 k-points, 3 steps) on 16 vCPUs (AMD EPYC).", "VASP, rev-vdW-DF2 single point with band energies (12 atoms, 32 k-points, bands at 193 k-points): 7.2 min on 16 vCPUs (AMD EPYC).", "Together these used 6.8 vCPU-hours."]}}